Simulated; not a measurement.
{"formula": "Rb3KW2S8", "space_group": "P-3m1", "property": "electric field gradients and quadrupole couplings", "method": {"name": "r²SCAN+rVV10", "program": "dft", "known_error": "In our tests on 74 crystals, 83 quadrupole couplings of various elements lay typically 10% from the measured ones, and within 25% four times in five, though small ones can be far off."}, "notes": ["The gradients are for atoms at rest. Vzz is the tensor's principal value of largest size. A coupling is the size of eQVzz/h, for the isotope's tabulated quadrupole moment Q (Stone, IAEA, INDC(NDS)-0833, 2021). A site's number counts its element's sites in the structure's order.", "Spin–orbit coupling is left out, which can move the gradients at and beside W. In our tests it moved some heavy elements' by next to nothing, and Bi's in Bi₂Se₃ by over half.", "We haven't compared a gradient at W with measurement, so the known error doesn't cover it.", "The remaining notes are on the crystal's structure and ground state.", "The gap in r²SCAN+rVV10 is typically 20 to 30% too narrow, by our tests."], "structure": {"cell": {"a": 7.316, "c": 9.564}, "sites": [["Rb", "1a", 0, 0, 0], ["Rb", "2d", "1/3", "2/3", 0.3614], ["K", "1b", 0, 0, 0.5], ["W", "2d", "1/3", "2/3", 0.7944], ["S", "2d", "1/3", "2/3", 0.0204], ["S", "6i", 0.171, 0.829, 0.7139]], "relaxed_in": "r²SCAN+rVV10", "starting_structure": "a calculated one from the Alexandria database"}, "values": {"sites": {"Rb1": {"Vzz_1e21_V_per_m2": -3.12, "asymmetry": 0.0, "isotope": "87Rb", "quadrupole_coupling_size_MHz": 10.1, "highest_NQR_line_MHz": 5.03}, "Rb2": {"Vzz_1e21_V_per_m2": -1.35, "asymmetry": 0.0, "isotope": "87Rb", "quadrupole_coupling_size_MHz": 4.35, "highest_NQR_line_MHz": 2.18}, "K": {"Vzz_1e21_V_per_m2": -1.36, "asymmetry": 0.0, "Vzz_axis": "along c", "isotope": "39K", "quadrupole_coupling_size_MHz": 1.99, "highest_NQR_line_MHz": 0.994}, "W": {"Vzz_1e21_V_per_m2": -5.08, "asymmetry": 0.0}, "S1": {"Vzz_1e21_V_per_m2": -0.57, "asymmetry": 0.0, "isotope": "33S", "quadrupole_coupling_size_MHz": 0.964, "highest_NQR_line_MHz": 0.482}, "S2": {"Vzz_1e21_V_per_m2": -1.35, "asymmetry": 0.48, "isotope": "33S", "quadrupole_coupling_size_MHz": 2.26, "highest_NQR_line_MHz": 1.17}}}, "ground_state": {"method": "r²SCAN+rVV10", "program": "dft", "energy_above_hull_meV_per_atom": 66, "magnetic_order": "none"}, "run_times": {"this_property": ["r²SCAN+rVV10 single point with electric field gradients (14 atoms, 100 k-points): 27 s on 4 vCPUs (Intel Xeon)."]}}